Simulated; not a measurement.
{"formula": "Sn5W8O22", "space_group": "P6_3/m", "property": "point defect", "of": {"defect": "F on O's site", "site": ["O", "2a", 0, 0, 0.25]}, "method": {"name": "HSE06 supercell at one k-point, with the atoms held where r²SCAN left them after a search in PBEsol, and corrected for its size", "program": "VASP 6.6.1, with our DFT code for the band gap and the permittivities, and pydefect 0.10.1 for the correction"}, "notes": ["Charges from +1 to −1 were calculated, in a supercell of 210 atoms whose images lie 13.4 Å apart. There, at one mean-value k-point, away from Γ, VASP relaxed eleven defect structures with PBEsol, and then, with r²SCAN, the best at each charge that the defect held. A relaxation stops, often at its first step in the second functional, once it is predicted to gain under 4 meV more in the first or 8 meV in the second, and that gain is counted. One that runs out of steps may have up to 50 meV left. The size correction (after Kumagai and Oba) uses a static permittivity of 16 to 25 by axis. Of three sites it is on the one that is lowest at a charge of +1, by 0.15 and 0.78 eV in PBEsol. Its other charges were started only there, and on another site its levels may differ. Of the five sites that O has, only three were calculated.", "The remaining notes are on the crystal's structure and ground state.", "The gap in r²SCAN is typically 20 to 30% too narrow, by our tests."], "caution": "Some of these results are doubtful; see the notes after them.", "structure": {"cell": {"a": 7.735, "c": 18.634}, "sites": [["Sn", "4f", "1/3", "2/3", 0.0681], ["Sn", "6h", 0.1153, 0.3109, 0.25], ["W", "4f", "1/3", "2/3", 0.6702], ["W", "12i", 0.0561, 0.2225, 0.5599], ["O", "2a", 0, 0, 0.25], ["O", "6h", 0.4656, 0.1657, 0.25], ["O", "12i", 0.0563, 0.2334, 0.1224], ["O", "12i", 0.1219, 0.465, 0.6246], ["O", "12i", 0.1336, 0.72, 0.0029]], "relaxed_in": "r²SCAN", "starting_structure": "a calculated one from the Open Quantum Materials Database"}, "values": {"stable_charges": null, "transition_levels": null}, "ground_state": {"method": "r²SCAN", "program": "our DFT code", "energy_above_hull_meV_per_atom": 6, "magnetic_order": "none"}, "notes_on_the_results": {"notes": ["VASP then ran HSE06 on three of the defect's structures and on the perfect cell, with the atoms held. Those are the states that were stable in r²SCAN or might become so, and the hybrid hasn't tested any other charge. The valence-band top is the perfect cell's highest level, moved by r²SCAN's step from its k-point to the true top, and the gap of 2.4 eV is HSE06's by our DFT code. These values leave out spin–orbit coupling, which narrows the ground state's gap by 0.07 eV.", "Its levels in HSE06 aren't settled, since not every run finished soundly.", "Counting from the valence-band top, the study from r²SCAN's energies, in the same gap, has (+1/0) not settled.", "These further numbers aren't settled. By HSE06's own states, at +1 and −1, (+1/−1) lies 0.18 eV below the conduction-band bottom. The energy of an electron in a wide orbital depends on the cell. At its one k-point, the perfect crystal's lowest empty level lies 0.00 eV above the conduction-band bottom, and the electron gains up to 0.05 eV by exchange with itself."], "on_the_method": {"known_error": "Twenty donors' levels were 0.13 eV from measured ones on average, but the eight deeper than 0.1 eV were 0.3 off and the worst 1.2."}}, "run_times": {"this_property": ["Our DFT code, HSE06 single point with band energies (70 atoms, 9 k-points, bands at 1 k-point): 3.8 min on 32 vCPUs (AMD EPYC).", "Our DFT code, r²SCAN single point with band energies (70 atoms, 32 k-points, bands at 4 k-points): 19 s on 16 vCPUs (AMD EPYC).", "Our DFT code, r²SCAN DFPT Γ-point phonons, permittivity and Born charges with their ground state (70 atoms, 32 k-points, further k-points of its own for the field's response): 17 min on 16 vCPUs (AMD EPYC).", "pydefect, finite-size charge corrections, 29 runs: 2 to 14 s each on 4 vCPUs, summing to 2.7 min.", "Its runs, timed or not, include those on the perfect crystal, and the semilocal search for the defect's structures."]}}